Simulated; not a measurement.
{"formula": "Ag2Sb", "space_group": "C2/m", "property": "electric field gradients and quadrupole couplings", "method": {"name": "r²SCAN", "program": "dft", "known_error": "In our tests on 74 crystals, 83 quadrupole couplings of various elements lay typically 10% from the measured ones, and within 25% four times in five, though small ones can be far off."}, "notes": ["The gradients are for atoms at rest. Vzz is the tensor's principal value of largest size. A coupling is the size of eQVzz/h, for the isotope's tabulated quadrupole moment Q (Stone, IAEA, INDC(NDS)-0833, 2021). A site's number counts its element's sites in the structure's order.", "Spin–orbit coupling is left out, which can move the gradients at and beside Sb. In our tests it moved some heavy elements' by next to nothing, and Bi's in Bi₂Se₃ by over half."], "caution": "Some of these results are doubtful; see the notes after them.", "structure": {"cell": {"a": 11.309, "b": 3.112, "c": 7.609, "beta": 112.43}, "sites": [["Ag", "4i", 0.0536, 0, 0.2793], ["Ag", "4i", 0.3657, 0, 0.9798], ["Sb", "4i", 0.332, 0, 0.3373]], "relaxed_in": "r²SCAN", "starting_structure": "a calculated one from the Alexandria database"}, "values": {"sites": {"Ag1": {"Vzz_1e21_V_per_m2": 0.49, "asymmetry": 0.85}, "Ag2": {"Vzz_1e21_V_per_m2": -1.44, "asymmetry": 0.38}, "Sb": {"Vzz_1e21_V_per_m2": 8.29, "asymmetry": 0.5, "Vzz_axis": "along b (towards a neighbouring Sb)", "isotope": "121Sb", "quadrupole_coupling_size_MHz": 109, "highest_NQR_line_MHz": 31.3}}}, "ground_state": {"method": "r²SCAN", "program": "dft", "energy_above_hull_meV_per_atom": 102, "magnetic_order": "none"}, "notes_on_the_results": {"notes": ["At Sb, a coarser mesh of k-points changes the gradient by 8%.", "By Löwdin's projections, Sb's p orbital along the axis of Vzz holds 1.05 electrons, and the two across it 1.28 each on average. These counts move charge from anions to cations, so they compare only between sites with like neighbours, and to about 0.03 electron. In our tests such counts followed large changes of a gradient, but not always those of about 10%.", "At Ag1 and Ag2, a coarser mesh of k-points may change the gradient by up to a quarter, or by 0.04 × 10²¹ V/m² where it is small.", "Where the asymmetry is near 1, Vzz's sign and axis say little.", "The remaining notes are on the crystal's structure and ground state.", "Another structure of this formula, one built by analogy in space group P4/nmm, lies 44 meV per atom below the crystal."]}, "run_times": {"this_property": ["r²SCAN single point with electric field gradients, 2 runs (6 atoms): 16 s (1,470 k-points) and 25 s (3,240 k-points) on 16 vCPUs (AMD EPYC).", "r²SCAN single point (6 atoms, 800 k-points): 37 s on 4 vCPUs (AMD EPYC).", "Together these used 13 vCPU-minutes."]}}